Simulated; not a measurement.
{"formula": "ScVTe2O8", "space_group": "P2_1/c", "property": "point defect", "of": {"defect": "Mo on V's site"}, "method": {"name": "r²SCAN+rVV10 supercell at one k-point, searched from several starting structures in PBEsol, relaxed in VASP, given its energies by single points in our DFT code, corrected for its size, and set against HSE06's band edges", "program": "VASP 6.6.1 for the supercells' structures, with our DFT code for their energies, our DFT code for the band edges and the permittivity, and pydefect 0.10.1 for the correction", "known_error": "Twenty donors' levels were 0.15 eV from measured ones on average, but the seven deeper than 0.1 eV were 0.4 off and the worst 1.4; formation energies were 0.5 eV off for Schottky and Frenkel pairs, nearly all in halides, and a like calculation of neutral oxygen vacancies was 0.8 eV off. All those tests but the oxygen vacancies' had VASP's energies for the supercells, and not our DFT code's. The cells weren't relaxed again in our DFT code, which would usually change the energies only slightly. A capture's relaxation and emission peak are more sensitive to that."}, "notes": ["Charges from +1 to −1 were calculated, in a supercell of 96 atoms whose images lie 9.3 Å apart. There, at one mean-value k-point, away from Γ, VASP relaxed eleven defect structures with PBEsol, and then, with r²SCAN+rVV10, the best at each charge that the defect held. A relaxation stops, often at its first step in the second functional, once it is predicted to gain under 4 meV more in the first or 8 meV in the second, and that gain is counted. One that runs out of steps may have up to 50 meV left. The size correction (after Kumagai and Oba) uses a static permittivity of 14 to 26 by axis.", "Where Mo has a partly filled d or f shell, its levels are less sure, since r²SCAN misplaces such a shell.", "The remaining notes are on the crystal's structure and ground state.", "In our tests on thirteen oxides of pentavalent V, the gap in r²SCAN was from 13% narrower than the measured one to 30% wider, and more often wider."], "caution": "Some of these results are doubtful; see the notes after them.", "structure": {"cell": {"a": 7.786, "b": 5.072, "c": 17.851, "beta": 112.03}, "sites": [["Sc", "4e", 0.0205, 0.2278, 0.1745], ["V", "4e", 0.2891, 0.2091, 0.4273], ["Te", "4e", 0.2059, 0.6551, 0.0663], ["Te", "4e", 0.3505, 0.7389, 0.2798], ["O", "4e", 0.0309, 0.0986, 0.5708], ["O", "4e", 0.1043, 0.0877, 0.904], ["O", "4e", 0.1152, 0.5641, 0.2521], ["O", "4e", 0.2426, 0.5656, 0.8614], ["O", "4e", 0.2621, 0.0359, 0.2156], ["O", "4e", 0.3424, 0.0926, 0.5295], ["O", "4e", 0.3633, 0.5705, 0.1763], ["O", "4e", 0.46, 0.1262, 0.919]], "relaxed_in": "r²SCAN+rVV10", "starting_structure": "a calculated one from the Materials Project"}, "values": {"host_band_gap_eV": 4.0, "stable_charges": [1, 0, -1], "transition_levels": [{"charges": "+1/0", "above_valence_band_eV": 3.08, "below_conduction_band_eV": 0.91, "kind": "electron localised at the defect"}, {"charges": "0/-1", "above_valence_band_eV": null, "below_conduction_band_eV": null}], "formation_energy_with_fermi_level_at_valence_band_top_eV": {"+1": -2.28, "0": 0.81, "-1": 4.43}, "formation_energy_with_fermi_level_in_mid_gap_eV": -0.28, "growth_for_these_energies": {"favours_the_defect": "most", "chemical_potentials_from_elements_at_0_K_eV": {"Mo": -3.32, "V": -4.77}, "in_equilibrium_with": ["solid VO(TeO₃) from the Materials Project", "solid Sc₂MoTe₃O₁₂ (structure by analogy)"]}, "unpaired_electrons": {"+1": 0, "0": 1, "-1": 0}, "capture_of_a_carrier": {"charge_before": 0, "captures": "hole", "zero_phonon_line_eV": 3.08, "relaxation_energy_eV": 0.94, "mean_phonon_energy_meV": 76, "huang_rhys_factor": 12.3, "classical_barrier_to_nonradiative_capture_eV": 1.21, "emission_peak_if_radiative_eV": 2.14, "emission_width_at_300_K_eV": 0.67}}, "ground_state": {"method": "r²SCAN+rVV10", "program": "our DFT code", "energy_above_hull_meV_per_atom": 0, "magnetic_order": "none"}, "notes_on_the_results": {"notes": ["Aligned by the mean electrostatic potential, HSE06's valence-band top lies 0.52 eV below r²SCAN+rVV10's, and its conduction-band bottom 0.50 eV above r²SCAN+rVV10's, whose gap is 2.97 eV with the supercell's settings. These values leave out spin–orbit coupling, which hardly changes the ground state's gap. Unless it is said below, a deep level stays put while those edges move, so its depth changes by that edge's shift.", "The formation energies and levels are from single points in our DFT code with r²SCAN+rVV10, at the same k-point, on the structures that VASP relaxed: the perfect cell's and the defect's at charges of +1, 0 and −1, and also as the trapped electron distorts it. The elements' energies are our DFT code's too, as the chemical potentials are. The structures, the spins, the orbitals that decide which states count and the relaxation that follows a capture are VASP's. So are r²SCAN's own gap and band edges above, and the energy by which the perfect crystal traps a carrier, which therefore compares only roughly with the energies here.", "At the level (+1/0) the electron is localised on a single Mo (one with 4 O neighbours). Its energy is taken from the orbital that it fills, in the distorted cell with that orbital empty, since r²SCAN would spread it out, and moves with the conduction-band bottom from r²SCAN to HSE06. The level (0/−1) isn't settled, since if the localised electron comes out too deep, it comes out too near the conduction band. The crossing (+1/−1) doesn't depend on that, and lies 3.35 eV above the valence-band top.", "At a charge of +1, it has 4 O at 1.70 to 1.85 Å, where V had 4 O at 1.62 to 1.81 Å. At a charge of −1, it has 4 O at 1.70 to 1.88 Å, where V had 4 O at 1.62 to 1.81 Å, and lies 0.3 Å off the site, and one O atom has moved 0.8 Å off its site. At a charge of 0 the defect has the localised electron. 67% of its orbital is on one Mo, with 14% in all on two O nearby. The Mo's 4 bonds to O, of 1.70 to 1.85 Å, lengthen by between 0.03 and 0.10 Å. Another bond of 2.31 Å, between one O and one Te, shortens by 0.16 Å.", "At a charge of 0 the defect can capture a hole from the valence-band top, which frees 3.08 eV. The atoms then move, by 2.9 amu^½ Å in mass-weighted distance, and give 0.94 eV to phonons, so the emission peaks at 2.14 eV. Of that relaxation, 0.25 eV is the correction for the cell's size, mostly for the ions' polarisation beyond it. The motion and its forces are only those within the cell. By the forces that set off that motion, the phonons' mean energy is 76 meV, and so the Huang–Rhys factor is 12. That makes the band 0.63 eV wide at half its height in the cold, and 0.67 eV at 300 K. The two states' parabolas cross 1.2 eV up, which is the classical barrier to capture without light. Any error in HSE06's gap passes into these energies. Stiff modes rule the phonons' mean energy, so the Huang–Rhys factor is a lower bound. This isn't the light of a transition within Mo's own d or f shells, which wasn't calculated. The hole is taken from its band's edge, though by this method it first traps itself in this crystal, by 0.57 eV, which would lower the zero-phonon line by as much. In our tests in GaN, this method's emission peaks were 0.15 to 0.9 eV too low.", "By this method an electron also traps itself in the perfect crystal, by 0.67 eV, so no more than the rest of its depth binds it to the defect.", "These numbers aren't settled, and are only for information. Counted from the valence-band top, the runs put the level (0/−1) at 3.62 eV.", "O₂ is taken as no richer than at 1000 K and 1 bar, and all else is at 0 K. With the Fermi level less than 2.28 eV above the valence-band top its energy is below zero, so it would form until it had pushed the Fermi level back.", "The charge 0 is stable by only 0.27 eV, which is within this method's error, so it may not be stable at all. Each charge's spin was chosen at a k-point that splits degenerate levels, and in PBEsol unless another came close there, so a higher one may be the true one. Only the nearest neighbours are listed, so longer bonds may be left out. In such a compound of V, HSE06's gap may be too wide as well as too narrow, and the levels' depths err with it. The edges' error also passes into the formation energies of charged states, and of those with a shallow or localised carrier."]}, "run_times": {"this_property": ["Our DFT code, r²SCAN single point, 2 runs (48 atoms): 14 s (18 k-points) and 27 s (70 k-points) on 16 vCPUs (AMD EPYC).", "Our DFT code, r²SCAN single point with band energies, 3 runs (48 atoms, 18 k-points): from 30 s (bands at 42 k-points) to 32 s (bands at 33 k-points) on 16 vCPUs (AMD EPYC), summing to 92 s.", "Our DFT code, HSE06 single point with band energies (48 atoms, 8 k-points, bands at 4 k-points): 4.1 min on 16 vCPUs (AMD EPYC).", "Our DFT code, r²SCAN single point with band energies (48 atoms, 32 k-points, bands at 4 k-points): 28 s on 16 vCPUs (Intel Xeon).", "Our DFT code, r²SCAN DFPT Γ-point phonons, permittivity and Born charges with their ground state (48 atoms, 18 k-points, further k-points of its own for the field's response): 5.2 min on 16 vCPUs (Intel Xeon).", "pydefect, finite-size charge corrections, 19 runs: 2 to 5 s each on 4 vCPUs, summing to 63 s.", "Our DFT code, r²SCAN+rVV10 single point, 5 runs (96 atoms, 1 k-point): from 54 s to 2.0 min (both of those: charged cell) on 4 vCPUs (Intel Xeon), summing to 6.4 min.", "Our DFT code, r²SCAN+rVV10 single point with band energies, 2 runs (48 atoms, 32 k-points): 51 s (bands at 4 k-points) and 2.2 min (bands at 12 k-points) on 4 vCPUs (Intel Xeon).", "Its runs, timed or not, include those on the perfect crystal, and any on an element, but not those behind its hull of competing phases."]}}